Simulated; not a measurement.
{"formula": "YHg2", "space_group": "P6/mmm", "property": "orbital make-up of the electronic states", "method": {"name": "r²SCAN, with Löwdin's projections of the states", "program": "our DFT code", "known_error": "In our tests on 61 crystals, our DFT code and VASP agreed within 0.05 eV on a centre and 1 point on a share nine times in ten, but another choice of orbitals often changes a share by 10 to 60% of itself, and typically moves a centre by 0.1 eV, or by 0.3 for an early metal's d and 0.7 for a metal's p."}, "notes": ["Our DFT code projects the states on free atoms' orbitals, made orthogonal by Löwdin's method, and our own script averages over energy, so counts and shares are approximate.", "A shell's centre is the mean energy of the middle 80% of its filled states, over all its element's atoms, and its marks are the means around their 10% and 90% points. Its count includes its share of the bonds, so a formally empty shell has one too.", "Energies are from the Fermi level, and states are counted down to −17 eV. A shell may have gaps between its marks, so its centre is a mean and needn't be a level. Weight in a distant band can pull a mark far out, and the centre too.", "Densities of states are of both spins, and are converged to about 5%, except beside narrow peaks and in dips. Those at the Fermi level are averaged over about 0.1 eV, so beside a steep edge they take in its tail.", "The rest of the states lies in shells that aren't named, such as most elements' outer s, or in no orbital, as between the atoms. Most metals' empty p shells aren't projected on, so their neighbours' counts and shares take in part of that weight.", "The d shell of Y is wide enough to take in part of the neighbours' states, so its weight in the filled states and at the Fermi level can be too high.", "These states are calculated without spin–orbit coupling, which would split Hg 5d."], "caution": "The crystal's structure or ground state is in some doubt; see the notes after the results.", "structure": {"cell": {"a": 4.867, "c": 3.487}, "sites": [["Y", "1a", 0, 0, 0], ["Hg", "2d", "1/3", "2/3", 0.5]], "relaxed_in": "r²SCAN", "starting_structure": "a measured one from the Crystallography Open Database"}, "values": {"filled_shells": {"Y 4d": {"electrons_per_atom": 2.5, "centre_eV": -2.2, "lower_mark_eV": -7.1, "upper_mark_eV": -0.3}, "Hg 5d": {"electrons_per_atom": 9.9, "centre_eV": -7.86, "lower_mark_eV": -8.8, "upper_mark_eV": -6.9}}, "states_at_the_fermi_level_per_eV_per_atom": 0.52, "mean_states_per_eV_per_atom_in_ranges_from_the_fermi_level": {"−1.5 to 0 eV": 0.55, "−0.3 to 0 eV": 0.5, "0 to 0.3 eV": 0.56, "0 to 1.5 eV": 0.51}, "shares_at_the_fermi_level_percent": {"Y 4d": 68, "Hg 5d": 3, "the rest": 29}, "states_at_the_fermi_level_per_eV_per_atom_of_its_element": {"Y 4d": 1.07, "Hg 5d": 0.023}}, "ground_state": {"method": "r²SCAN", "program": "our DFT code", "energy_above_hull_meV_per_atom": 8, "magnetic_order": "ferromagnetic"}, "notes_on_the_results": {"notes": ["Within 1.5 eV of the Fermi level the density of states, per eV and atom and averaged over about 0.1 eV, is highest (0.71) at −1.30 eV. It stays above half of that from −1.58 to +1.43 eV, which reaches beyond those 1.5 eV. Within 1.5 eV of the Fermi level it is lowest (0.33) at the upper end of that range.", "The remaining notes are on the crystal's structure and ground state.", "Learned potentials relaxed some other structures of this formula and put them higher, and DFT didn't calculate them, so one may still be lower.", "DFT often gives a metal weak moments that the real one lacks, so this one's may not be real."]}, "run_times": {"this_property": ["Our DFT code, r²SCAN single point with density of states (3 atoms, 810 k-points, 4,864-point k-mesh for the density of states, spin-polarised): 36 s on 4 vCPUs (AMD EPYC)."]}}